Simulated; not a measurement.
{"formula": "Si(NH3)2F4·2NH3", "space_group": "Cmce", "property": "relaxed structure and formation energy", "method": {"name": "r²SCAN+rVV10", "program": "dft", "known_error": "On molecular and organic crystals with hydrogen in our tests, none with a Hubbard U, it put 14 formation energies 0.1 eV per atom below their measured enthalpies, and made volumes 5% too small, on average. Its competing phases and elements may have used any of our builds. Put on one zero, their energies agreed within 0.13 meV per atom in nine of ten, but about one magnetic run in fifty ended in another state."}, "notes": ["The hull is built from a list of measured and predicted phases of these elements, in the same method. Most of those were relaxed by a learned potential and then loosely by DFT, which in a few left the potential's cell as it was.", "The formation energy leaves out zero-point energy, which matters with so much hydrogen, and in our tests those of compounds rich in N–H bonds lay 0.06 to 0.19 eV per atom below their measured enthalpies.", "The cohesive energy is relative to free atoms, and not to free molecules.", "A label such as N1 counts that element's sites, in the structure's order.", "Our list of phases has no other structure of this formula, so none was compared.", "In a crystal of molecules, the gap in r²SCAN+rVV10 was typically 35 to 45% narrower than by G₀W₀ in our tests."], "structure": {"cell": {"a": 6.957, "b": 8.023, "c": 12.805}, "sites": [["Si", "4a", 0, 0, 0], ["N", "8f", 0, 0.1062, 0.3049], ["N", "8f", 0, 0.1885, 0.0876], ["H", "8f", 0, 0.1536, 0.167], ["H", "8f", 0, 0.2168, 0.3435], ["H", "16g", 0.1171, 0.0423, 0.3304], ["H", "16g", 0.1177, 0.2379, 0.5757], ["F", "16g", 0.172, 0.087, 0.9238]], "relaxed_in": "r²SCAN+rVV10", "before_relaxation": {"source": "a calculated one from the Materials Project", "space_group": "Cmce", "cell": {"a": 7.235, "b": 8.18, "c": 13.68}, "sites": [["Si", "4a", 0, 0, 0], ["N", "8f", 0, 0.1132, 0.2921], ["N", "8f", 0, 0.1856, 0.0834], ["H", "8f", 0, 0.1534, 0.1587], ["H", "8f", 0, 0.2201, 0.3309], ["H", "16g", 0.1125, 0.0492, 0.3155], ["H", "16g", 0.1144, 0.2418, 0.5713], ["F", "16g", 0.1682, 0.0881, 0.928]]}}, "values": {"formation_energy_eV_per_atom": -1.173, "energy_above_hull_meV_per_atom": 0, "cohesive_energy_eV_per_atom": 3.82, "band_gap_eV": 5.64, "gap_is_direct": true, "least_direct_gap_eV": 5.64, "density_g_per_cm3": 1.6, "volume_Å3_per_atom": 8.51, "magnetic_order": "none", "dimensions_of_bonding": 0, "is_polar": false, "nearest_neighbours_Å": {"N–H": 1.02, "Si–F": 1.69}, "neighbours": {"Si": "4 F at 1.69 Å and 2 N at 1.88 Å [SiF₄N₂ octahedron]", "N1": "3 H at 1.02 Å", "N2": "3 H (2 at 1.02 and 1 at 1.05 Å) and 1 Si at 1.88 Å", "H1": "1 N at 1.05 Å, facing 1 N at 1.81 Å (N–H···N 177°)", "H2": "1 N at 1.02 Å, facing 2 F at 2.23 Å (N–H···F 147°)", "H3": "1 N at 1.02 Å, facing 1 F at 2.16 Å (N–H···F 165°)", "H4": "1 N at 1.02 Å, facing 1 F at 1.90 Å (N–H···F 170°)", "F": "1 Si at 1.69 Å"}, "lowest_mixture_of_other_formulas": [{"formula": "Si(NH3)2F4", "space_group": "P2_1/c", "share_of_atoms": 0.619, "formation_energy_eV_per_atom": -1.666, "structure_is_from": "the Materials Project"}, {"formula": "NH3", "space_group": "P2_13", "share_of_atoms": 0.381, "formation_energy_eV_per_atom": -0.365, "structure_is_from": "the Materials Project"}], "energy_above_that_mixture_meV_per_atom": -3}, "notes_on_the_results": {"notes": ["DFT reaches this structure both by itself and after a learned potential has taken the relaxation's first steps. No distortion of lower symmetry was looked for, except any that an order of spins or orbitals brings, so the crystal may be unstable against one.", "The strongest bonds, judged by their lengths, form separate SiN₂H₆F₄ and NH₃ groups, and the shortest contact between those is N–H at 1.81 Å. Between atoms other than H it is N–N at 2.86 Å.", "The formation energy is relative to diamond Si, N₂ molecules, H₂ molecules and F₂ molecules.", "The relaxed crystal is itself among the listed phases, one from the Materials Project, and the Materials Project or the COD lists a sample in its space group.", "No moments survive from a start with parallel spins.", "The band gap is direct, at Γ."]}, "run_times": {"relaxation_and_ground_state": ["The learned potential PET-MAD, first guess at the structure, which DFT may not use (42 atoms): 30 s on 4 vCPUs (AMD EPYC).", "r²SCAN+rVV10 single point, 2 runs (42 atoms, 30 k-points, spin-polarised): 10 to 39 s each on 16 vCPUs (Intel Xeon).", "r²SCAN+rVV10 relaxation, 4 runs (42 atoms): from 9 s (18 k-points, 6 steps) to 15 s (30 k-points, 9 steps) on 16 vCPUs (Intel Xeon), summing to 50 s.", "r²SCAN+rVV10 single point with band energies, 2 runs (42 atoms, 30 k-points): 8 s (bands at 18 k-points) and 10 s (bands at 38 k-points) on 16 vCPUs (Intel Xeon).", "Together these used 33 vCPU-minutes."]}}